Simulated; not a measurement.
{"formula": "Sr7Zr(BO3)6", "space_group": "R-3", "property": "point defect", "of": {"defect": "Zr on Sr's site", "site": ["Sr", "3a", 0, 0, 0]}, "method": {"name": "r²SCAN supercell at one k-point, searched from several starting structures in PBEsol, corrected for its size, and set against HSE06's band edges", "program": "VASP 6.6.1, with our DFT code for the band edges and the permittivity, and pydefect 0.10.1 for the correction"}, "notes": ["The remaining notes are on the crystal's structure and ground state.", "The gap in r²SCAN is typically 20 to 30% too narrow, by our tests."], "caution": "Some of these results are doubtful; see the notes after them.", "structure": {"cell": {"a": 12.511, "c": 9.448}, "sites": [["Sr", "3a", 0, 0, 0], ["Sr", "18f", 0.0415, 0.4618, 0.3177], ["Zr", "3b", 0, 0, 0.5], ["B", "18f", 0.055, 0.1997, 0.2426], ["O", "18f", 0.0093, 0.7441, 0.7973], ["O", "18f", 0.0423, 0.1575, 0.3837], ["O", "18f", 0.0501, 0.8678, 0.1564]], "relaxed_in": "r²SCAN", "starting_structure": "a calculated one from the Materials Cloud three-dimensional crystals database, as copied in the data set Massive Atomic Diversity"}, "values": {"host_band_gap_eV": 5.86, "stable_charges": null, "transition_levels": [{"charges": "+2/+1", "above_valence_band_eV": null, "below_conduction_band_eV": null}, {"charges": "+1/0", "above_valence_band_eV": null, "below_conduction_band_eV": null}], "formation_energy_with_fermi_level_at_valence_band_top_eV": {"+2": -6.88, "+1": null, "0": 3.04}, "formation_energy_with_fermi_level_in_mid_gap_eV": -1.02, "growth_for_these_energies": {"favours_the_defect": "most", "chemical_potentials_from_elements_at_0_K_eV": {"Zr": -2.54, "Sr": -2.46}, "in_equilibrium_with": ["solid SrZr(BO₃)₂ from OQMD", "solid ZrB₂ from the Materials Project", "solid Sr₂Zr₇O₁₆ from the Materials Project"]}, "opposite_growth": {"chemical_potentials_from_elements_at_0_K_eV": {"Zr": -9.14, "Sr": -5.73}, "in_equilibrium_with": ["O₂ gas at 1000 K and 1 bar", "solid Sr₃(BO₃)₂ from the Materials Project", "solid SrB₂O₄ from the Materials Project"], "adds_to_formation_energy_eV": 3.33}, "unpaired_electrons": {"+2": 0, "+1": 1, "0": 0}}, "ground_state": {"method": "r²SCAN", "program": "our DFT code", "energy_above_hull_meV_per_atom": 0, "magnetic_order": "none"}, "notes_on_the_results": {"notes": ["Charges from +2 to 0 were calculated, in a supercell of 64 atoms whose images lie 9.6 Å apart. There, at one mean-value k-point, away from Γ, VASP relaxed ten defect structures with PBEsol, and then, with r²SCAN, the best at each charge that the defect held. A relaxation stops, often at its first step in the second functional, once it is predicted to gain under 4 meV more in the first or 8 meV in the second, and that gain is counted. One that runs out of steps may have up to 50 meV left. The size correction (after Kumagai and Oba) uses a static permittivity of 10.5 to 11.0 by axis. Of two sites it is on the one that is lowest at a charge of +2, by 1.11 eV in PBEsol. Its other charges were started only there, and on another site its levels may differ.", "Aligned by the mean electrostatic potential, HSE06's valence-band top lies 0.83 eV below r²SCAN's, and its conduction-band bottom 0.36 eV above r²SCAN's, whose gap is 4.67 eV with the supercell's settings. Unless it is said below, a deep level stays put while those edges move, so its depth changes by that edge's shift.", "The charges' crossing (+2/0) lies 4.96 eV above the valence-band top.", "At a charge of +2, it has 6 O at 2.12 Å, where Sr had 6 O at 2.52 Å. At a charge of 0, it has 6 O at 2.09 to 2.32 Å, where Sr had 6 O at 2.52 Å, and lies 0.4 Å off the site. At a charge of +1 the defect has the localised electron. 86% of its orbital is on one Zr. The Zr's 6 bonds to O, of 2.12 Å, lengthen by between 0.04 and 0.17 Å.", "The following capture's numbers are only for information, and aren't settled, since the energy of one of its two charges isn't. At a charge of +1 the defect can capture a hole from the valence-band top, which frees 4.17 eV. The atoms then move, by 2.2 amu^½ Å in mass-weighted distance, and give 1.39 eV to phonons, so the emission peaks at 2.78 eV. Of that relaxation, 0.55 eV is the correction for the cell's size, mostly for the ions' polarisation beyond it. The motion and its forces are only those within the cell. By the forces that set off that motion, the phonons' mean energy is 82 meV, and so the Huang–Rhys factor is 17. That makes the band 0.79 eV wide at half its height in the cold, and 0.83 eV at 300 K. The two states' parabolas cross 1.4 eV up, which is the classical barrier to capture without light. Any error in HSE06's gap passes into these energies.", "Where Zr has a partly filled d or f shell, its levels are less sure, since r²SCAN misplaces such a shell. No run was made at a negative charge, since the search stops where PBEsol shows no level of the defect's own for more electrons, so such a state isn't ruled out.", "At a charge of +1 the electron settles deeply on Zr, whose empty d levels r²SCAN may put far too low, so that charge's energy and levels aren't settled.", "These numbers aren't settled, and are only for information. The charges that came out stable are +2, +1 and 0. With the Fermi level at the valence-band top, the formation energy came out at −2.71 eV at a charge of +1. A localised carrier's energy is from an orbital of the distorted cell without it, and moves with its band edge from r²SCAN to HSE06. Counted from the valence-band top, the runs put the level (+2/+1) at 4.17 eV and the level (+1/0) at 5.75 eV.", "O₂ is taken as no richer than at 1000 K and 1 bar, and all else is at 0 K. With the Fermi level less than 3.44 eV above the valence-band top its energy is below zero, so it would form until it had pushed the Fermi level back.", "Only the nearest neighbours are listed, so longer bonds may be left out. HSE06 often makes so wide a gap too narrow, by a few tenths of an eV or, in the widest, by over 2 eV, so levels may lie further from one edge or both than is given, and one just inside the true gap may be missed. The edges' error also passes into the formation energies of charged states, and of those with a shallow or localised carrier."], "on_the_method": {"known_error": "This sort of defect wasn't checked systematically, but donors' levels deeper than 0.1 eV were 0.4 eV from measured ones on average, and anion vacancies' 0.6 eV; formation energies were 0.5 eV off for Schottky and Frenkel pairs, nearly all in halides, and a like calculation of neutral oxygen vacancies was 0.8 eV off."}}, "run_times": {"this_property": ["Our DFT code, r²SCAN single point (32 atoms, 3×3×3 k-mesh): 14 s on 4 vCPUs (AMD EPYC).", "Our DFT code, HSE06 single point with band energies (32 atoms, 3×3×3 k-mesh, bands at 1 k-point): 97 s on 16 vCPUs (AMD EPYC).", "Our DFT code, r²SCAN single point with band energies (32 atoms, 54 k-points, bands at 4 k-points): 9 s on 16 vCPUs (AMD EPYC).", "Our DFT code, r²SCAN DFPT Γ-point phonons, permittivity and Born charges with their ground state (32 atoms, 3×3×3 k-mesh, further k-points of its own for the field's response): 60 s on 16 vCPUs (AMD EPYC).", "pydefect, finite-size charge corrections, 14 runs: 2 s each on 4 vCPUs, summing to 28 s.", "Its runs, timed or not, include those on the perfect crystal, and any on an element, but not those behind its hull of competing phases."]}}